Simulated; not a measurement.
{"formula": "CuAuAl4", "space_group": "P4/mmm", "property": "Bader charges", "method": {"name": "r²SCAN, with Bader's analysis of the density", "program": "our DFT code", "known_error": "In our tests on over 100 crystals, our DFT code's and VASP's mean charges of an element differed by 0.01 e in the median, and by about 0.3 e at most, in perchlorates, where our DFT code's match a calculation with all the electrons."}, "notes": ["A Bader charge is not an oxidation state: in a salt it's usually smaller, and in an alloy it also counts how the atoms share the space.", "Our own script averages the atoms' charges, and gives any maximum of the density on a bond between two like atoms of a non-metal or metalloid to those atoms.", "Electrons between the atoms, as in an electride, count as an atom's unless the density has a maximum there.", "The values leave out spin–orbit coupling."], "values": {"mean_charges_e": {"Cu": -3.21, "Au": -3.53, "Al": 1.69}, "mean_basin_volumes_Å3": {"Cu": 29.4, "Au": 37.1, "Al": 8.7}}, "structure": {"cell": {"a": 4.121, "c": 5.977}, "sites": [["Cu", "1a", 0, 0, 0], ["Au", "1d", 0.5, 0.5, 0.5], ["Al", "4i", 0, 0.5, 0.2333]], "relaxed_in": "r²SCAN", "starting_structure": "a calculated one from the Alexandria database"}, "ground_state": {"method": "r²SCAN", "program": "our DFT code", "energy_above_hull_meV_per_atom": 5, "magnetic_order": "none"}, "run_times": {"this_property": ["Our DFT code, r²SCAN single point with Bader charges (6 atoms, 864 k-points): 10 s on 4 vCPUs (AMD EPYC)."]}}